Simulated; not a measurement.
{"formula": "Sc5HfRh4", "space_group": "P4/mmm", "property": "relaxed structure and formation energy", "method": {"name": "r²SCAN", "program": "dft", "known_error": "On alloys and other crystals with few anions or none in our tests, it missed measured formation enthalpies by 0.05 eV per atom and volumes by 1.5% on average. Its competing phases and elements may have used any of our builds. Put on one zero, their energies agreed within 0.13 meV per atom in nine of ten, but about one magnetic run in fifty ended in another state."}, "notes": ["A learned potential took the relaxation's first steps, and DFT finished it. No distortion of lower symmetry was looked for, except any that an order of spins or orbitals brings, so the crystal may be unstable against one.", "The values with spin–orbit coupling rest on a further run, with no atom moved and the spins started along c. All the others leave it out.", "The hull is built from a list of measured and predicted phases of these elements, in the same method. Most of those were relaxed by a learned potential and then loosely by DFT, which in a few left the potential's cell as it was.", "In our tests the cohesive energies of 22 transition metals missed by 0.4 eV per atom on average, and a compound carries its elements' errors in proportion.", "The states at the Fermi level are averaged over about 0.1 eV.", "A label such as Sc1 counts that element's sites, in the structure's order.", "The formation energy is relative to hcp Sc (ferromagnetic in r²SCAN, unlike the real metal; the moments lower that metal by about 40 meV per Sc atom), hcp Hf and fcc Rh.", "Our list of phases has no other structure of this formula, so none was compared."], "caution": "Some of these results are doubtful; see the notes after them.", "structure": {"cell": {"a": 3.212, "c": 17.3}, "sites": [["Sc", "1a", 0, 0, 0], ["Sc", "2g", 0, 0, 0.186], ["Sc", "2g", 0, 0, 0.3711], ["Hf", "1d", 0.5, 0.5, 0.5], ["Rh", "2h", 0.5, 0.5, 0.0929], ["Rh", "2h", 0.5, 0.5, 0.2782]], "relaxed_in": "r²SCAN", "before_relaxation": {"source": "a calculated one from the Alexandria database", "space_group": "P4/mmm", "cell": {"a": 3.225, "c": 17.354}, "sites": [["Sc", "1a", 0, 0, 0], ["Sc", "2g", 0, 0, 0.1873], ["Sc", "2g", 0, 0, 0.3734], ["Hf", "1d", 0.5, 0.5, 0.5], ["Rh", "2h", 0.5, 0.5, 0.0936], ["Rh", "2h", 0.5, 0.5, 0.2802]]}}, "values": {"formation_energy_eV_per_atom": -0.826, "energy_above_hull_meV_per_atom": 39, "cohesive_energy_eV_per_atom": 5.65, "band_gap_eV": 0.0, "states_at_fermi_level_per_eV_per_atom": 0.53, "unenhanced_sommerfeld_coefficient_mJ_per_K2_per_mol_of_atoms": 1.25, "density_g_per_cm3": 7.58, "volume_Å3_per_atom": 17.85, "magnetic_order": "antiferromagnetic", "kind_of_order_is_decided_in_this_method": false, "net_moment_μB_per_formula_unit": 0.0, "formation_energy_with_spin_orbit_eV_per_atom": -0.825, "band_gap_with_spin_orbit_eV": 0.0, "states_at_fermi_level_with_spin_orbit_per_eV_per_atom": 0.52, "dimensions_of_bonding": 3, "is_polar": false, "nearest_neighbours_Å": {"Sc–Rh": 2.78, "Sc–Hf": 3.18}, "neighbours": {"Sc1": "8 Rh at 2.78 Å and 6 Sc (4 at 3.21 and 2 at 3.22 Å)", "Sc2": "8 Rh (4 at 2.78 and 4 at 2.79 Å) and 6 Sc (1 at 3.20, 4 at 3.21 and 1 at 3.22 Å)", "Sc3": "4 Rh at 2.78 Å, 4 Hf at 3.18 Å and 5 Sc (1 at 3.20 and 4 at 3.21 Å)", "Hf": "8 Sc at 3.18 Å and 4 Hf at 3.21 Å [cuboctahedron]", "Rh1": "8 Sc (4 at 2.78 and 4 at 2.79 Å) and 6 Rh at 3.21 Å", "Rh2": "8 Sc at 2.78 Å and 5 Rh at 3.21 Å"}, "shortest_distances_of_other_pairs_Å": {"Hf–Rh": 3.84}, "lowest_mixture_of_other_formulas": [{"formula": "ScRh", "space_group": "Pm-3m", "share_of_atoms": 0.686, "formation_energy_eV_per_atom": -1.075, "structure_is_from": "the Materials Project"}, {"formula": "Sc11Rh4", "space_group": "Fm-3m", "share_of_atoms": 0.214, "formation_energy_eV_per_atom": -0.601, "structure_is_by_analogy": true}, {"formula": "Hf", "share_of_atoms": 0.1}], "energy_above_that_mixture_meV_per_atom": 39}, "notes_on_the_results": {"notes": ["The magnetic order is undecided, since the lowest states are too close to rank with confidence. Only some starts reach its moments, and DFT often gives such a metal moments that the real one lacks, so this one's may not be real."]}, "run_times": {"relaxation_and_ground_state": ["The learned potential PET-MAD, first guess at the structure, which DFT may not use (10 atoms): 8 s on 4 vCPUs (AMD EPYC).", "r²SCAN single point, 9 runs (10 atoms): from 10 s (200 k-points, light settings) to 20 s (512 k-points) on 4 vCPUs (AMD EPYC), summing to 2.4 min.", "r²SCAN single point, 6 runs (20 atoms, spin-polarised): from 15 s (98 k-points, light settings) to 39 s (256 k-points) on 16 vCPUs (AMD EPYC), summing to 2.2 min.", "r²SCAN relaxation (10 atoms, 256 k-points, 5 steps): 11 s on 16 vCPUs (AMD EPYC).", "r²SCAN single point with band energies (20 atoms, 256 k-points, bands at 91 k-points, spin-polarised): 56 s on 16 vCPUs (AMD EPYC).", "r²SCAN single point with density of states, 2 runs (20 atoms, 49 k-points, 392-point k-mesh for the density of states, spin-polarised): 18 to 30 s each on 16 vCPUs (AMD EPYC).", "r²SCAN+SOC single point with density of states (20 atoms, 49 k-points, 392-point k-mesh for the density of states): 95 s on 16 vCPUs (AMD EPYC).", "Together these used 1.7 vCPU-hours."]}}